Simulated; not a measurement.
{"formula": "Ni3PtSi4", "space_group": "P2_1/m", "property": "dilute substitutional solute", "of": {"solute": "Cr"}, "method": {"name": "r²SCAN supercell, relaxed in a fixed cell and corrected for its strain", "program": "dft", "known_error": "In pure non-magnetic metals, plain r²SCAN missed 22 measured heats of solution by 0.13 eV on average and up to 0.5, 32 changes of volume by 0.6 Å³ and up to 3.8, with transition metals' the worst, and 18 bindings with a vacancy by 0.07 eV and up to 0.2, and all three heats at saturation were 0.3 to 0.7 eV too high; no compound was checked."}, "notes": ["One atom of Cr took the place of one of Ni or Pt or Si in a supercell of 96 atoms that repeats every 10.4 Å, and the atoms were relaxed in the fixed cell. Each of eight unlike sites was calculated.", "No site between the atoms was calculated. Each relaxation kept its starting symmetry, so a lower form with less would have been missed. Zero-point motion and the entropy of vibrations are left out.", "An element's sites are numbered in the order in which the structure lists them.", "The values leave out spin–orbit coupling."], "structure": {"cell": {"a": 5.217, "b": 3.423, "c": 11.401, "beta": 90.28}, "sites": [["Ni", "2e", 0.0028, 0.25, 0.3506], ["Ni", "2e", 0.5063, 0.25, 0.9011], ["Ni", "2e", 0.5065, 0.25, 0.4096], ["Pt", "2e", 0.0048, 0.25, 0.8423], ["Si", "2e", 0.1781, 0.25, 0.5401], ["Si", "2e", 0.2009, 0.25, 0.0415], ["Si", "2e", 0.6632, 0.25, 0.219], ["Si", "2e", 0.676, 0.25, 0.6957]], "relaxed_in": "r²SCAN", "starting_structure": "an ordered model of a disordered alloy, made by putting other elements into a structure from the Materials Project or the Crystallography Open Database and relaxing it with the learned potential PET-OMat"}, "values": {"replaces": "Ni", "site": ["Ni", "2e", 0.5063, 0.25, 0.9011], "heat_of_solution_from_its_element_eV": 0.03, "chemical_potential_of_the_replaced_atom_for_that_heat_from_its_element_eV": -0.85, "heat_of_solution_at_saturation_eV": 0.49, "change_of_volume_Å3_per_solute_atom": 2.8, "solute_moment_μB": 1.7}, "ground_state": {"method": "r²SCAN", "program": "dft", "energy_above_hull_meV_per_atom": 6, "magnetic_order": "none"}, "notes_on_the_results": {"notes": ["Its heat of solution on Ni2 is 0.03 eV, counted from antiferromagnetic bcc Cr (space group Im-3m). That is for the growth of the host that favours the solute most, with a chemical potential, counted from the element at 0 K, of −0.85 eV for Ni, in equilibrium with solid NiPtSi₂ (structure by analogy) and solid NiSi₂ from the Materials Project. It would be 0.16 eV on Pt, 0.23 eV on Ni3, 0.39 eV on Ni1, 0.86 eV on Si4, 1.06 eV on Si1, 1.10 eV on Si3 and 1.32 eV on Si2, in the growth that favours each. So those differences aren't site preferences. In a growth in which the host is poorest in Ni, the Cr prefers the site of Ni2 to that of Pt by 0.13 eV. In a growth in which the host is poorest in Pt, the Cr prefers the site of Ni2 to that of Pt by 0.13 eV. In a growth in which the host is poorest in Si, the Cr prefers the site of Ni2 to that of Pt by 0.13 eV. At saturation the heat on Ni2 is 0.49 eV, with chemical potentials, counted from the elements at 0 K, of −0.33 eV for Cr and −0.71 eV for Ni, in equilibrium with solid NiPtSi₂ (structure by analogy), solid CrSi₂ from the Materials Project and solid CrNiSi from the Materials Project. That heat depends on how stable solid NiPtSi₂ really is, for which only a predicted structure was used. The higher that is, the less dissolves. r²SCAN puts the magnetic metal Cr too low in energy beside many of its compounds, so a heat that is counted from it may be some tenths of an eV too high, above all where the solute loses its moment.", "Relaxing moves the nearest atoms: 6 Si by between 0.05 Å inwards and 0.07 Å outwards; 2 Pt by 0.03 Å outwards on average. By the cell's stress and the host's bulk modulus, each atom of Cr would swell the crystal by 2.8 Å³, or 22% of a mean atom's volume. The Cr has a moment of 1.72 μB. A real solute's may fluctuate or be screened, which this calculation can't show, and its size and heat depend on it. The cell has a net moment of 1.93 μB, along the solute's."]}, "run_times": {"this_property": ["Choice of a supercell: 2 s on 16 vCPUs (Intel Xeon).", "r²SCAN single point, 15 runs: from 23 s (16 atoms, 720 k-points) to 15 min (96 atoms, 120 k-points, spin-polarised) on 16 vCPUs (AMD EPYC), summing to 87 min.", "r²SCAN single point, 4 runs (96 atoms, 120 k-points, spin-polarised): 7.5 to 8.4 min each on 32 vCPUs (AMD EPYC), summing to 32 min.", "r²SCAN relaxation in a fixed cell, 24 runs (96 atoms, 3×3×3 k-mesh): from 2.4 min (4 steps) to 10 min (spin-polarised, 6 steps) on 16 vCPUs (AMD EPYC), summing to 1.9 h.", "Together these used 71 vCPU-hours.", "Its runs, timed or not, include those on the perfect crystal, but not any shared ones behind its elements' energies and its competing phases."]}}